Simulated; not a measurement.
{"formula": "Cu2AuGe", "space_group": "Pnma", "property": "Mössbauer parameters", "of": {"nucleus": "197Au"}, "method": {"name": "r²SCAN", "program": "dft", "known_error": "Those of linear gold(I) were 11 to 38% too small, and those of square-planar gold(III) up to 1.9 mm/s off, most of all where the measured one is near zero."}, "notes": ["Spin–orbit coupling is left out, which can move the gradients at and beside Au. In our tests it moved some heavy elements' by next to nothing, and Bi's in Bi₂Se₃ by over half."], "structure": {"cell": {"a": 5.109, "b": 4.308, "c": 10.582}, "sites": [["Cu", "4c", 0.0371, 0.25, 0.0708], ["Cu", "4c", 0.1332, 0.25, 0.8192], ["Au", "4c", 0.0368, 0.25, 0.3267], ["Ge", "4c", 0.183, 0.25, 0.5783]], "relaxed_in": "r²SCAN", "starting_structure": "a calculated one from the Alexandria database"}, "values": {"sites": {"Au": {"isomer_shift_mm_per_s": null, "quadrupole_splitting_mm_per_s": 0.43, "Vzz_1e21_V_per_m2": 4.02, "asymmetry": 0.29, "Vzz_axis": "at 59° to its shortest bond (to Ge)"}}}, "ground_state": {"method": "r²SCAN", "program": "dft", "energy_above_hull_meV_per_atom": 104, "magnetic_order": "none"}, "notes_on_the_results": {"notes": ["The parameters are for atoms at rest. Velocities are for the γ ray of 77.3 keV. The splitting has the sign of eQVzz, for the ground level's tabulated quadrupole moment Q of +547 mb (Stone, IAEA, INDC(NDS)-0833, 2021).", "At Au the isomer shift comes out as +1.59 mm/s.", "At Au, a coarser mesh of k-points changes the quadrupole splitting by 0.08 mm/s.", "By Löwdin's projections in the DFT code, Au's d orbitals hold 9.66 electrons, and dxy + dx²−y² − (dxz + dyz)/2 − dz² is +0.01, with z along the axis of Vzz. These counts move charge from anions to cations, so they compare only between sites with like neighbours, and to about 0.03 electron. A positive imbalance makes Vzz more positive, but uneven p orbitals, which aren't counted, often outweigh it.", "The isomer shift is against a source in Pt, from the density at the nucleus by a straight line that is fitted to the measured shifts of 12 sites. It misses those by nearly a fifth of their range, so the shift isn't given as a value."]}, "run_times": {"this_property": ["r²SCAN single point with electric field gradients (16 atoms, 792 k-points): 3.0 min on 4 vCPUs (Intel Xeon).", "r²SCAN single point with electric field gradients on a coarser k-mesh as a check (16 atoms, 360 k-points): 28 s on 4 vCPUs (Intel Xeon).", "r²SCAN single point (16 atoms, 360 k-points): 33 s on 16 vCPUs (Intel Xeon).", "Together these used 23 vCPU-minutes."]}}